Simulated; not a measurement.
{"step": "CH3NCCH2* + O* → CH2CNCH2* + OH*", "face": "Cu(111)", "about": "Part of a network of reactions for the thermal atomic layer deposition of Cu on itself. The slab was cut from the crystal at rev-vdW-DF2's lattice (a = 3.608 Å), and is 6.2 Å thick, with its lowest 50% of atoms held. In rev-vdW-DF2's tests of this slab with Cl, CO and an adatom, a finer k-mesh than the energies' moved an energy of adsorption by up to 0.02 eV (1.4%), a wider cell (where the site was the same) by 0.03 eV (2.2%), and more held layers by 0.04 eV (3.0%), where the percentages are of those energies' mean size.", "method": "Plane-wave PAW DFT in our DFT code. rev-vdW-DF2 made the structures and vibrations, from starts that learned potentials proposed, and r²SCAN+rVV10, optB88-vdW and RPBE are single points on those structures. optB88-vdW is close kin to rev-vdW-DF2, so their agreement shows little, and RPBE has no dispersion, so it binds large fragments too weakly. A star marks what is adsorbed. Each fragment is alone in its cell on a clean face, where a film that grows is crowded and rough. Energies are electronic, with no zero-point energy unless they say so. The slab is Cu64, with its lowest 32 atoms held, in a cell of 0.90 nm² by 22.5 Å, with a dipole correction. Its k-mesh is 2×2 shifted for structures and 4×4 shifted for energies, which are extrapolated from a Gaussian smearing of 0.2 eV. Each energy had a search for lower electronic states. rev-vdW-DF2's also tested for a magnet, and the other methods have spin only where it found one. Wavenumbers are with the slab held still, so by the reduced mass the stretch of a bond to one of its atoms is too low, by up to about half where that atom is much the lighter. Reactants and products are each at their lowest found, and apart, from runs that aren't among those timed here. Atoms count as bonded within 1.22 times the sum of their covalent radii plus 0.1 Å, and hollows of different stacking aren't told apart.", "search": "The learned potential PET-MAD began 18 scans and 40 guesses with the bonds half made, and refined the lowest, which it also tried at 24 other places. Another learned potential climbed from 32 copies of the lowest tops. DFT tried 3 of the lowest paths, and a lower one may exist. Moves between sites and conformers are taken to be faster than the step. One calculator jumped between all these structures, which is the likely cause of any warning on its trajectory's energy.", "known_errors": ["Against 15 barriers of small molecules on Ru, Rh, Ir and NiAl, derived from measurements (three are those of functionals that match molecular beams, one of them RPBE), the mean absolute error was 0.41 eV (46% of the mean size) in rev-vdW-DF2, 0.50 (55%) in r²SCAN+rVV10, 0.35 (39%) in optB88-vdW and 0.16 (18%) in RPBE. On average rev-vdW-DF2 put the 7 from the gas 0.56 eV (77%) too low, the 5 splittings on the surface 0.29 eV (31%) too low and the 3 recombinations 0.28 eV (22%) too high. In rev-vdW-DF2, 29 differences between them of over 0.2 eV (0.87 on average) were 58% off, and 86% had the right sign. So rev-vdW-DF2 missed our pass mark (0.2 eV and 25%, with differences under 50% off and 85% right in sign). RPBE met it. Trends between faces are barely tested. No measured case had a halogen, a precursor or a large ligand, or was on Mo or a silicide.", "A random 162 steps were searched again on PET-MAD alone, about three times as hard and from another seed. In rev-vdW-DF2 its top was over 0.1 eV lower (about 14% of a typical barrier) in 24, and that much higher in 11. Only 10 of the lower ones were converged saddles that lead to the products, and those were at most 0.5 eV lower.", "As a test of the program alone, VASP made r²SCAN+rVV10 single points on the same structures for 1099 steps of smaller fragments without spin. Its barriers differed from our DFT code's by a mean 0.004 eV (0.6% of their mean size), and by at most 0.03."], "outcome": "The top is a saddle that was converged on DFT's forces, with a negative curvature along its mode. DFT relaxations from its two sides gave the structures before and after it. Those could stop at 0.05 eV/Å, so either may be a shelf and no true minimum.", "top_above_the_reactants_eV": {"rev-vdW-DF2": 0.65, "r²SCAN+rVV10": 0.79, "optB88-vdW": 0.69, "RPBE": 0.68, "range": "0.14 eV, 20% of their mean size (0.14 eV without RPBE)"}, "reaction_energy_eV": {"rev-vdW-DF2": -0.24, "r²SCAN+rVV10": -0.21, "optB88-vdW": -0.23, "RPBE": -0.26, "range": "0.05 eV, 21% of their mean size (0.03 eV without RPBE)", "signs": "agree"}, "rates": {"about": "By transition-state theory, at kT/h over the highest in free energy of the top and the two sides, with no tunnelling, diffusion or count of equivalent paths. Where two fragments meet, a constant is per site, and is to be multiplied by both coverages. The adsorbate's atoms vibrate harmonically on a rigid slab, with imaginary modes and those under 50 cm⁻¹ raised to that, which understates the entropy of what is loosely bound.", "°C": [200, 300, 400], "forward": {"rev-vdW-DF2_zero_point_change_to_the_top_eV": -0.14, "rev-vdW-DF2_prefactor_over_the_top_at_300_°C_per_s": "2.4e+12", "log10_rate_constant_per_s": {"rev-vdW-DF2": [6.9, 7.8, 8.5], "r²SCAN+rVV10": [5.4, 6.6, 7.5], "optB88-vdW": [6.4, 7.5, 8.3], "RPBE": [6.5, 7.6, 8.3], "range": [1.5, 1.2, 1.0], "range_without_RPBE": [1.5, 1.2, 1.0]}}, "backward": {"rev-vdW-DF2_zero_point_change_to_the_top_eV": -0.12, "rev-vdW-DF2_prefactor_over_the_top_at_300_°C_per_s": "1.2e+12", "log10_rate_constant_per_s": {"rev-vdW-DF2": [3.9, 5.3, 6.3], "r²SCAN+rVV10": [2.7, 4.3, 5.5], "optB88-vdW": [3.5, 5.0, 6.0], "RPBE": [3.3, 4.9, 5.9], "range": [1.2, 1.0, 0.8], "range_without_RPBE": [1.2, 1.0, 0.8]}}}, "in_rev-vdW-DF2": {"apart": {"CH3NCCH2*": "C to 1 Cu; C to 3 Cu; N to 2 Cu", "O*": "O to 3 Cu", "CH2CNCH2*": "C to 1 Cu; C to 2 Cu; N to 1 Cu", "OH*": "O to 3 Cu"}, "along_the_path": {"before": {"eV_against_the_top_on_the_structures_mesh": -0.64, "parting_C6–H7_Å": 1.1, "forming_H7–O10_Å": 2.37, "bonded": "C to 1 Cu; C to 2 Cu; N to 1 Cu; O to 3 Cu"}, "top": {"eV_against_the_top_on_the_structures_mesh": 0.0, "parting_C6–H7_Å": 1.37, "forming_H7–O10_Å": 1.26, "bonded": "C to 1 Cu; C to 2 Cu; N to 1 Cu; O to 3 Cu"}, "after": {"eV_against_the_top_on_the_structures_mesh": -0.88, "parting_C6–H7_Å": 3.37, "forming_H7–O10_Å": 0.97, "bonded": "C to 1 Cu; C to 2 Cu; N to 1 Cu; O to 3 Cu"}}, "at_the_top": {"bonds_to_the_slab_Å": {"C1–Cu(s)": [2.18], "C4–Cu(s)": [2.06, 2.11], "N5–Cu(s)": [1.94], "O10–Cu(s)": [1.94, 1.98, 2.03]}, "own_bonds_Å": {"C1–C4": 1.4, "C4–N5": 1.34, "N5–C6": 1.38, "C6–H7": 1.37, "H7–O10": 1.26}, "bader_charge_e": -1.25, "bader_charges_e": {"C1": -0.14, "C4": 0.23, "N5": -1.14, "C6": 0.28, "O10": -1.01}, "work_function_eV": {"clean": 5.02, "with_it": 4.53}, "d_band_centre_of_the_bonded_atoms_when_clean_eV": -2.44, "largest_move_of_a_slab_atom_Å": 0.2, "wavenumbers_cm-1": "1475i 120 147 163 219 276 281 306 359 372 449 555 574 632 696 810 908 998 1038 1139 1194 1242 1274 1388 1429 1432 2952 2999 3041 3102", "structure_Å": "C1 0.00 0.00 2.22; H2 -0.23 -1.06 2.37; H3 0.85 0.40 2.78; C4 -0.97 0.86 1.69; N5 -0.98 2.20 1.83; C6 -0.42 2.94 2.85; H7 0.66 3.47 2.21; H8 -0.14 2.38 3.76; H9 -0.94 3.89 3.04; O10 1.40 3.94 1.31; Cu(s) 0.27 0.30 0.08; Cu(s) -2.30 0.35 0.20; Cu(s) -1.14 2.71 -0.04; Cu(s) 1.53 2.53 -0.01; Cu(s) 0.19 4.88 0.05; Cu(s) 2.81 4.82 0.13"}}, "run_times": ["a search for a fragment's poses with the learned potential PET-MAD (73 atoms): 344 s on 16 vCPUs (AMD EPYC).", "a search for a step's saddles with the learned potential PET-MAD (74 atoms): 960 s on 16 vCPUs (Intel Xeon).", "rev-vdW-DF2 search for a saddle and its ends in our DFT code, with the learned potential PET-MAD choosing the steps (74 atoms): 740 s on 16 vCPUs (AMD EPYC).", "rev-vdW-DF2 relaxation of a slab in our DFT code (64 atoms): 33 s on 16 vCPUs (AMD EPYC).", "rev-vdW-DF2 single point on a slab in our DFT code, with a search for lower electronic states, 3 runs (64 to 74 atoms): 61 to 339 s each on 16 vCPUs (AMD EPYC, Intel Xeon).", "r²SCAN+rVV10 single point on a slab in our DFT code, with a search for lower electronic states, 2 runs (64 to 74 atoms): 156 to 264 s each on 16 vCPUs (AMD EPYC).", "optB88-vdW single point on a slab in our DFT code, with a search for lower electronic states, 2 runs (64 to 74 atoms): 51 to 66 s each on 16 vCPUs (AMD EPYC).", "RPBE single point on a slab in our DFT code, with a search for lower electronic states, 2 runs (64 to 74 atoms): 42 to 88 s each on 16 vCPUs (AMD EPYC, Intel Xeon).", "searches for saddles and their ends with a learned potential, and not DFT (74 atoms): 15 s on one shared H100.", "rev-vdW-DF2 force constants of an adsorbate by finite differences in our DFT code, 2 runs (74 atoms): 384 to 580 s each on 16 vCPUs (AMD EPYC)."]}